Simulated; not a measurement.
{"formula": "CeGdCu2O2S2", "space_group": "P4mm", "property": "magnetic ground state among collinear orders", "method": {"name": "r²SCAN", "program": "dft", "known_error": "On compounds of Ce, Yb and the actinides in our tests, it told rightly whether a magnet has a net moment or is an antiferromagnet in 29 of 41, and gave moments to 30 of 43 that have no magnetic order."}, "notes": ["The moments are spins alone, and a site's is that within a sphere whose radius is about 0.4 of its atom's shortest bond.", "r²SCAN leaves the 4f electron of trivalent Ce at the Fermi level, which can make an insulator a metal. A partly filled 4f shell has several states in r²SCAN, and a calculation can end in one that is up to 0.1 eV per atom above the lowest. r²SCAN binds monovalent Cu in oxides too weakly against divalent Cu and the metal, by about 0.1 eV for each Cu atom in our test against measurement. So it makes Cu₂O unstable against CuO and Cu, though the real one is stable.", "Beside the open 4f shell of trivalent Ce, Eu or Yb, the gap in r²SCAN usually opens at the 4f levels, and was 4 to 8 times too narrow in our tests on five oxides.", "The moment on Ce is the spin alone, without the orbital moment, which opposes the spin and is usually larger."], "caution": "Some of these results are doubtful; see the notes after them.", "values": {"magnetic_order": "ferrimagnetic", "kind_of_order_is_decided_in_this_method": false, "net_moment_μB_per_formula_unit": 6.0, "magnetisation_T": 0.55, "site_moments_μB": {"Ce": -0.91, "Gd": 6.84}, "list_of_orders_from_another_structure_or_filling": [{"order": "spins opposed in half of the Ce–Gd pairs at 3.67 Å, half of the Ce–Ce pairs at 3.88 Å and half of the Ce–Gd pairs at 6.60 Å", "energy_meV_per_magnetic_atom": -45}, {"order": "the ground state's order (spins opposed in all of the Ce–Gd pairs at 3.67 Å, none of the Ce–Ce pairs at 3.88 Å and all of the Ce–Gd pairs at 6.60 Å)", "energy_meV_per_magnetic_atom": -0.2}, {"order": "spins opposed in none of the Ce–Gd pairs at 3.67 Å, none of the Ce–Ce pairs at 3.88 Å and 1/3 of the Ce–Gd pairs at 6.60 Å", "energy_meV_per_magnetic_atom": -0.1}, {"order": "parallel spins", "energy_meV_per_magnetic_atom": 0}]}, "structure": {"cell": {"a": 3.891, "c": 8.428}, "sites": [["Ce", "1a", 0, 0, 0], ["Gd", "1b", 0.5, 0.5, 0.2888], ["Cu", "2c", 0.5, 0, 0.6422], ["O", "2c", 0.5, 0, 0.1516], ["S", "1a", 0, 0, 0.4775], ["S", "1b", 0.5, 0.5, 0.8097]], "relaxed_in": "r²SCAN", "starting_structure": "a calculated one from the Open Quantum Materials Database"}, "ground_state": {"method": "r²SCAN", "program": "dft", "energy_above_hull_meV_per_atom": 36}, "notes_on_the_results": {"notes": ["By their coarse meshes of k-points, the list's energies can be several meV off.", "The magnetic order is undecided, since the lowest states are too close to rank with confidence. One of them has opposed spins and no net moment, and the values are for another. Spins are opposed in all of the Ce–Gd pairs at 3.67 Å and in none of the Ce–Ce pairs at 3.89 Å.", "This is the lowest state found from six collinear starts. The list's distances and energies, per Ce or Gd atom, are from rougher runs with fewer k-points, on the structure to which parallel spins first relaxed. With the two compared states relaxed and with the full k-points, this state lies 1.0 meV per Ce or Gd atom below parallel spins. The order that is lowest in the list ends 0.7 meV per Ce or Gd atom above this one. The gap depends on the order: in r²SCAN and on the same k-points, another state, with opposed spins and no net moment, has a gap that is 0.17 eV wider. The list leaves out further states, from +0.2 up.", "Parallel spins gain 48 meV per Ce or Gd atom by a distortion that changes the crystal's symmetry, to which an opposed order led, and the comparison allows for that. Much of that gain may come from another filling of the f orbitals, and not from the atoms' moves.", "A distortion to a lower symmetry shifts atoms by up to 0.02 Å, which is averaged out in the structure that is given. Before that averaging, Ce has 4 O (1 at 2.30, 2 at 2.33 and 1 at 2.35 Å).", "The list is from before parallel spins gained 48 meV per Ce or Gd atom, so its differences hold much of that gain, and aren't couplings of the spins."]}}